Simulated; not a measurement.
{"formula": "C16H12BrNO3", "space_group": "P-1", "property": "band gap", "method": {"name": "HSE06, without phonons or spin–orbit coupling, but for the values that name the coupling", "program": "dft", "known_error": ""}, "notes": ["HSE06's band edges were sought on its k-mesh, at points where the ground state's bands lie at or near their edges, and where its own levels pointed to a narrower gap. So a place that symmetry doesn't fix is usually taken from those bands, and is only rough.", "Coordinates of k are in the reciprocal axes of the conventional cell."], "structure": {"cell": {"a": 6.955, "b": 7.633, "c": 13.038, "alpha": 99.51, "beta": 101.24, "gamma": 96.59}, "sites": [["C", "2i", 0.0172, 0.1052, 0.3265], ["C", "2i", 0.0412, 0.77, 0.0203], ["C", "2i", 0.072, 0.9554, 0.3669], ["C", "2i", 0.0702, 0.6819, 0.924], ["C", "2i", 0.078, 0.1649, 0.6171], ["C", "2i", 0.0928, 0.4127, 0.1513], ["C", "2i", 0.1455, 0.2354, 0.9558], ["C", "2i", 0.179, 0.8653, 0.6937], ["C", "2i", 0.2376, 0.4012, 0.5672], ["C", "2i", 0.276, 0.1379, 0.6366], ["C", "2i", 0.2838, 0.4173, 0.1315], ["C", "2i", 0.3075, 0.329, 0.0327], ["C", "2i", 0.3272, 0.9862, 0.673], ["C", "2i", 0.3969, 0.285, 0.602], ["C", "2i", 0.4229, 0.6079, 0.317], ["C", "2i", 0.4602, 0.51, 0.2142], ["H", "2i", 0.069, 0.6376, 0.4578], ["H", "2i", 0.0671, 0.4828, 0.2256], ["H", "2i", 0.1317, 0.2012, 0.3122], ["H", "2i", 0.164, 0.1679, 0.8792], ["H", "2i", 0.2169, 0.6836, 0.9076], ["H", "2i", 0.2265, 0.9396, 0.3891], ["H", "2i", 0.2171, 0.7462, 0.7231], ["H", "2i", 0.3151, 0.6986, 0.3], ["H", "2i", 0.3529, 0.5083, 0.3556], ["H", "2i", 0.4548, 0.3339, 0.0165], ["H", "2i", 0.4785, 0.9584, 0.6824], ["H", "2i", 0.46, 0.6929, 0.5115], ["O", "2i", 0.2676, 0.5372, 0.5292], ["O", "2i", 0.3706, 0.4965, 0.7982], ["O", "2i", 0.4594, 0.2103, 0.5088], ["N", "2i", 0.0607, 0.3228, 0.5764], ["Br", "2i", 0.2689, 0.8975, 0.1211]], "relaxed_in": "r²SCAN+rVV10", "starting_structure": "a measured one from the Crystallography Open Database"}, "values": {"band_gap_eV": 3.44, "gap_type": "indirect, but nearly direct", "valence_top_at": "zone-boundary point k = (0, 0.5, 0)", "conduction_bottom_at": "near k = (0.24, −0.35, 0.24)", "least_direct_gap_eV": 3.46, "least_direct_gap_at": "near k = (0.22, −0.42, 0.15)", "band_gap_with_spin_orbit_eV": 3.44}, "ground_state": {"method": "r²SCAN+rVV10", "program": "dft", "energy_above_hull_meV_per_atom": 248, "band_gap_eV": 2.65, "magnetic_order": "none"}, "notes_on_the_results": {"notes": ["Spin–orbit coupling doesn't change the gap in r²SCAN on this structure, and so is taken not to change HSE06's."]}, "run_times": {"this_property": ["HSE06 single point with band energies (66 atoms, 18 k-points, bands at 8 k-points): 53 s on 32 vCPUs (Intel Xeon).", "r²SCAN single point, 2 runs (66 atoms): 15 s (18 k-points) and 49 s (72 k-points) on 16 vCPUs (Intel Xeon).", "r²SCAN single point with band energies, 3 runs (66 atoms, 18 k-points): from 29 s (bands at 52 k-points) to 51 s (bands at 96 k-points) on 16 vCPUs (Intel Xeon), summing to 1.9 min.", "r²SCAN+SOC single point with band energies (66 atoms, 18 k-points, with a search for the band edges over many further k-points): 95 s on 16 vCPUs (Intel Xeon).", "Together these used 1.7 vCPU-hours.", "Of these, the runs added for a study of the band edges with spin–orbit coupling (methods run: r²SCAN, r²SCAN+SOC) used 72 vCPU-minutes.", "A calculation may also rest on runs that weren't added for it."]}}